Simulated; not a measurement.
{"formula": "YAu2Ga", "space_group": "R-3m", "property": "relaxed structure and formation energy", "method": {"name": "r²SCAN", "program": "our DFT code", "known_error": "On alloys and other crystals with few anions or none in our tests, it missed measured formation enthalpies by 0.05 eV per atom and volumes by 1.5% on average. Its competing phases and elements may have used any of our builds. Put on one zero, their energies agreed within 0.13 meV per atom in nine of ten, but about one magnetic run in fifty ended in another state."}, "notes": ["The values with spin–orbit coupling rest on a further run, with no atom moved. All the others leave it out. In our tests on six compounds, our DFT code and VASP differed by 0.01 eV per atom on average in the coupling's effect on the formation energy.", "The hull is built from a list of measured and predicted phases of these elements, in the same method. Most of those were relaxed by a learned potential and then loosely by DFT, which in a few left the potential's cell as it was.", "In our tests the cohesive energies of 22 transition metals missed by 0.4 eV per atom on average, and a compound carries its elements' errors in proportion.", "The states at the Fermi level are averaged over about 0.1 eV.", "The formation energy is relative to hcp Y (ferromagnetic in r²SCAN, unlike the real metal; the moments lower that metal by about 40 meV per Y atom), fcc Au and α-Ga."], "values": {"formation_energy_eV_per_atom": -0.685, "energy_above_hull_meV_per_atom": 77, "cohesive_energy_eV_per_atom": 4.14, "band_gap_eV": 0.0, "states_at_fermi_level_per_eV_per_atom": 0.38, "unenhanced_sommerfeld_coefficient_mJ_per_K2_per_mol_of_atoms": 0.89, "density_g_per_cm3": 11.42, "volume_Å3_per_atom": 20.09, "magnetic_order": "none", "formation_energy_with_spin_orbit_eV_per_atom": -0.698, "band_gap_with_spin_orbit_eV": 0.0, "states_at_fermi_level_with_spin_orbit_per_eV_per_atom": 0.38, "dimensions_of_bonding": 3, "is_polar": false, "nearest_neighbours_Å": {"Au–Ga": 2.77, "Y–Au": 2.99}, "neighbours": {"Y": "8 Au (6 at 2.99 and 2 at 3.02 Å) and 6 Ga at 3.45 Å", "Au": "3 Ga at 2.77 Å, 4 Y (3 at 2.99 and 1 at 3.02 Å) and 3 Au at 3.11 Å", "Ga": "6 Au at 2.77 Å and 6 Y at 3.45 Å"}, "lowest_mixture_of_other_formulas": [{"formula": "YAu2Ga2", "space_group": "P4/nmm", "share_of_atoms": 0.625, "formation_energy_eV_per_atom": -0.667, "structure_is_from": "OQMD"}, {"formula": "YAu2", "space_group": "I4/mmm", "share_of_atoms": 0.375, "formation_energy_eV_per_atom": -0.919, "structure_is_from": "the Materials Project"}], "energy_above_that_mixture_meV_per_atom": 77}, "structure": {"cell": {"a": 4.587, "c": 13.228}, "sites": [["Y", "3a", 0, 0, 0], ["Au", "6c", 0, 0, 0.2282], ["Ga", "3b", 0, 0, 0.5]], "relaxed_in": "r²SCAN", "before_relaxation": {"source": "a calculated one from the Alexandria database", "space_group": "R-3m", "cell": {"a": 4.762, "c": 12.48}, "sites": [["Y", "3a", 0, 0, 0], ["Au", "6c", 0, 0, 0.2396], ["Ga", "3b", 0, 0, 0.5]]}}, "notes_on_the_results": {"notes": ["DFT reaches this structure both by itself and after a learned potential has taken the relaxation's first steps. No distortion of lower symmetry was looked for, except any that an order of spins or orbitals brings, so the crystal may be unstable against one.", "Another structure of this formula, one from Alexandria in space group P6_3/mmc, lies 59 meV per atom below the crystal. That structure has a formation energy of −0.744 eV per atom and 20.2 Å³ per atom, and is listed with 8 atoms in its primitive cell. On its own mesh of k-points, that structure's gap is zero in r²SCAN.", "No lower state came from starting with parallel or opposed spins."]}, "run_times": {"relaxation_and_ground_state": ["The learned potential PET-MAD, first guess at the structure, which DFT may not use (4 atoms): 12 s on 4 vCPUs (Intel Xeon).", "Our DFT code, r²SCAN single point, 9 runs: from 3 s (4 atoms, 432 k-points, light settings) to 21 s (8 atoms, 256 k-points, spin-polarised, light settings) on 4 vCPUs, summing to 84 s.", "Our DFT code, r²SCAN single point (8 atoms, 256 k-points, spin-polarised, light settings): 8 s on 16 vCPUs (Intel Xeon).", "Our DFT code, r²SCAN relaxation, 2 runs (4 atoms): 6 s (6×6×6 k-mesh, 6 steps) and 9 s (448 k-points, 7 steps) on 4 vCPUs (AMD EPYC).", "Our DFT code, r²SCAN relaxation (4 atoms, 2,700 k-points, 6 steps): 17 s on 16 vCPUs (Intel Xeon).", "Our DFT code, r²SCAN single point with band energies (4 atoms, 675 k-points, bands at 288 k-points): 11 s on 4 vCPUs (AMD EPYC).", "Our DFT code, r²SCAN single point with density of states (4 atoms, 2,000 k-points): 20 s on 4 vCPUs (Intel Xeon).", "Our DFT code, r²SCAN+SOC single point with density of states (4 atoms, 2,000 k-points): 19 s on 16 vCPUs (Intel Xeon).", "Together these used 21 vCPU-minutes."]}}